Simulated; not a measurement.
{"capacitor": "A film of wurtzite Ga₀.₆₇Sc₀.₃₃N (0001), 8 cation planes thick, at the polar bulk's lattice, between Ag(111) electrodes", "model": "It's a periodic stack at 0 K, which starts as one domain with abrupt, coherent interfaces, though the search may move their outermost anions. One slab of the electrode joins the film's top to the next image's bottom, which shorts the capacitor. The cell's area is 28.4 Å², each plane has 3 of the film's cations, and the electrodes are strained onto it. The alloy is one ordered arrangement, with the same composition in every layer, and its rarer cations in zigzag chains of neighbours across the film, so its gap can differ from a random alloy's. Unless a change is named, the film starts stoichiometric, in whole bilayers. Polarisation is counted from the flat, layered form's, so it points to the metal-polar face.", "method": "Plane-wave PAW DFT in VASP 6.6.1 at 520 eV, with 5 irreducible k-points, Gaussian smearing of 0.15 eV and no spin. For each face the learned potential PET-MAD proposed structures, from a basin-hopping search of the registry and the outermost atoms' places, at one orientation of the electrode. Where it found several low ones, they were ranked by three DFT steps each, in a film of 6 cation planes whose middle was held as in the bulk. The whole stack's atoms and its third cell vector were then relaxed in r²SCAN+rVV10, with PET-MAD proposing the steps. Every other method is a single point on that structure. A barrier is the distance from the Fermi level to the film's band edge, extrapolated to its outermost cations along the straight line of the electrostatic potential at its middle's atoms, whose slope is the field. In a polar (001) fluorite that line is fitted with a tail from each face, which falls to 31% a plane, so its field is the one that the middle would have without the faces' distortions. r²SCAN+rVV10's edges are those of a crystal that repeats the film's middle, on a Γ-centred mesh and without spin–orbit coupling. Each other method's edges are those, moved by its difference from r²SCAN+rVV10 in the bulk. r²SCAN+rVV10, PBEsol, LDA and RPBE, whose gaps are too small, are each self-consistent in the whole stack. The values with HSE06's edges keep r²SCAN+rVV10's potential and Fermi level in the stack. The polarisation is the Berry phase of the crystal that repeats the middle, and the displacement field adds the electrons' response to the film's field, by PBEsol's optical permittivity. A layer's offset is null where it lacks a fifth or more of the bulk's anions. A contact is a pair within 1.2 times the sum of its covalent radii, and isn't a bond where anions lie between two metals.", "known_errors": "These ideal interfaces miss our marks against measured ones, which are rough, oxidised and full of defects. Our 52 barriers with HSE06's edges are a mean of 0.6 eV (28%) off, counting three that we couldn't calculate as wholly wrong, and their changes between electrodes 0.47 eV (94%), with 71% of signs right. In GaN the Fermi level always came out too near the valence band, by up to 1.2 eV. In our own tests, HSE06 in the whole stack differed from its edges alone by a mean of 0.15 eV, and by up to 0.7 (25%). An electrode twice as thick moved two stacks' barriers by up to 0.07 eV (3%), and Quantum ESPRESSO matched VASP's PBEsol barriers to a mean of 0.01 eV (under 1%). The barriers' changes on switching also miss our mark. Eight are a mean of 0.7 eV (130%) from measured ones, which is worse than guessing no change. SrRuO₃'s screening length on BaTiO₃ is 2.1 and 3.4 times two measured ones. An electrode twice as thick moved two stacks' changes by 0.05 eV (14 and 10%). Faces of nearly the same energy can have very different barriers, and the search can miss a lower one. Between HfO₂, Hf₀.₅Zr₀.₅O₂ and ZrO₂ on one electrode, beyond the usual shift between those films, 30% of the barriers differed by over 0.25 eV (14% of their mean), and the worst by 2.5 eV, which can reverse the change on switching. So such a difference may come from the face that was found, and not from the film or electrode.", "numerical_checks": "The relaxation took 5 DFT points, and left a largest force of 0.023 eV/Å. A single point with spin ended with no moment over 0.05 µB. A finer k-mesh moves PBEsol's barriers by up to 0.047 eV (1.5% of its gap), and the voltage across the film from -0.710 to -0.701 V (by 1%).", "the_film's_bulk": {"lattice": "stress-free", "atoms_in_its_cell": 12, "that_cell's_r²SCAN+rVV10_edges_A": [5.725, 5.725, 5.174], "angles_deg": [90.0, 90.0, 120.0], "gaps_eV": {"r²SCAN+rVV10": 3.49, "PBEsol": 3.05, "LDA": 3.09, "RPBE": 3.19, "HSE06": 4.32}, "the_polar_phase's_r²SCAN+rVV10_polarisation_across_the_film_uC_per_cm2": 114.9, "its_PBEsol_optical_permittivity": 6.32}, "the_electrodes": {"crystal": "fcc Ag", "face": "Ag(111)", "r²SCAN+rVV10_bulk_a_b_c_A": [4.084, 4.084, 4.084], "principal_strains_to_fit_the_film_percent": [-0.9, -0.9], "atomic_planes": 5, "atoms_in_its_first_plane": {"Ag": 4}}, "on_switching": {"about": "The downward state is the upward one inverted. Each polarity has its own lowest interfaces, so these include any change in their bonding or registry, which a real electrode may not follow. The effective screening length is ε₀ times the barrier's change over the displacement field's, and is negative where that bonding outweighs the imperfect screening.", "either_electrode": {"electron_barrier_with_the_polarisation_pointing_away_less_towards_it_eV": {"r²SCAN+rVV10": 0.79, "PBEsol": 0.71, "LDA": 0.72, "RPBE": 0.74, "the_methods_agree_in_sign": "yes", "PBEsol_on_a_finer_k-mesh": 0.7}, "r²SCAN+rVV10_effective_screening_length_A": 0.032}}, "polarised_upwards": {"outcome": "It stays polar, with 97% of the bulk's polarisation across its middle.", "between_the_outermost_cation_planes_A": 18.09, "barriers_at_the_bottom_and_top_eV": {"HSE06's edges on r²SCAN+rVV10's line-up": {"for_electrons": [2.75, 1.97], "for_holes": [1.52, 2.31]}, "r²SCAN+rVV10": {"for_electrons": [2.42, 1.64], "for_holes": [1.02, 1.81]}, "PBEsol": {"for_electrons": [2.1, 1.39], "for_holes": [0.9, 1.61]}, "LDA": {"for_electrons": [2.16, 1.44], "for_holes": [0.9, 1.61]}, "RPBE": {"for_electrons": [2.21, 1.48], "for_holes": [0.93, 1.66]}, "PBEsol_on_a_finer_k-mesh": {"for_electrons": [2.06, 1.36], "for_holes": [0.95, 1.65]}}, "upward_field_in_the_film_MV_per_cm": {"r²SCAN+rVV10": -4.4, "PBEsol": -3.9, "LDA": -4.0, "RPBE": -4.1}, "r²SCAN+rVV10_in_the_middle": {"upward_polarisation_of_its_structure_at_no_field_uC_per_cm2": 111.4, "upward_displacement_field_uC_per_cm2": 108.9, "strain_across_the_film_percent": -0.2}, "r²SCAN+rVV10_cation_planes_from_the_bottom": {"height_A": [0.0, 2.57, 5.14, 7.73, 10.31, 12.89, 15.45, 18.09], "cations'_offset_above_their_layer's_anions_A": [0.57, 0.55, 0.56, 0.56, 0.56, 0.56, 0.55, 0.62], "that_offset_in_the_bulk_A": [0.58, 0.58, 0.58, 0.58, 0.58, 0.58, 0.58, 0.58], "states_at_the_Fermi_level_per_eV_and_cation": [0.009, 0.0022, 0.0003, 8.5e-05, 0.00019, 0.0013, 0.009, 0.045], "cations'_mean_Bader_charge_e": [1.67, 1.7, 1.7, 1.7, 1.7, 1.7, 1.7, 1.48]}, "r²SCAN+rVV10_interfaces": {"bottom": {"outermost_cations_to_the_electrode's_first_plane_A": 2.69, "that_plane's_buckling_A": 0.13, "outermost_non-metals'_heights_beyond_those_cations_A": {"N": [0.37, 0.65, 0.67]}, "contacts_from_the_film_to_the_electrode": [{"pair": "N–Ag", "per_nm2": 10.6, "shortest_and_mean_A": [2.3, 2.32]}, {"pair": "Ga–Ag", "per_nm2": 10.6, "shortest_and_mean_A": [2.85, 2.98]}, {"pair": "Sc–Ag", "per_nm2": 10.6, "shortest_and_mean_A": [2.96, 3.23]}], "Bader_charge_of_the_electrode's_nearer_half_e_per_nm2": 2.45, "outermost_non-metals'_mean_Bader_charges_e": {"N": -1.54}, "search": "PET-MAD relaxed 192 structures, and DFT tried 4. In J/m² over the chosen one they had 0.00, 0.03, 0.17, 0.23 in r²SCAN+rVV10, roughly, and 0.00, 0.07, 0.20, 0.26 on PET-MAD."}, "top": {"outermost_cations_to_the_electrode's_first_plane_A": 2.47, "that_plane's_buckling_A": 0.34, "outermost_non-metals'_heights_beyond_those_cations_A": {"N": [-0.63, -0.62, -0.62]}, "contacts_from_the_film_to_the_electrode": [{"pair": "Sc–Ag", "per_nm2": 14.1, "shortest_and_mean_A": [2.78, 3.47]}, {"pair": "Ga–Ag", "per_nm2": 21.1, "shortest_and_mean_A": [2.82, 2.88]}], "Bader_charge_of_the_electrode's_nearer_half_e_per_nm2": -2.06, "outermost_non-metals'_mean_Bader_charges_e": {"N": -1.64}, "search": "PET-MAD relaxed 192 structures, and DFT tried 4. In J/m² over the chosen one they had 0.00, 0.06, 0.06, 0.14 in r²SCAN+rVV10, roughly, and 0.00, 0.04, 0.09, 0.18 on PET-MAD."}}, "r²SCAN+rVV10_structure": {"formula": "N24Sc8Ga16Ag20", "cell_A": [[5.725, 0.0, 0.0], [-2.862, 4.958, 0.0], [1.374, -1.601, 32.765]], "atoms_x_y_z_A": "Ag 0.79 1.48 -5.06; Ag 2.22 3.99 -5.05; Ag 3.60 1.48 -5.04; Ag -0.66 3.93 -5.01; Ag 5.03 0.78 -2.76; Ag 0.87 3.15 -2.74; Ag 3.60 3.14 -2.63; Ag 2.15 0.56 -2.63; N 4.74 1.69 -0.67; N 1.89 3.17 -0.65; N -0.85 4.91 -0.37; Ga 0.04 3.22 -0.01; Sc 2.83 4.91 0.00; Ga 2.91 1.64 0.01; N 0.12 3.14 1.95; N 2.99 1.72 1.97; N 2.82 4.91 2.14; Sc -0.84 4.91 2.50; Ga -0.91 1.65 2.61; Ga 1.95 3.22 2.61; N 1.88 3.15 4.55; N -0.98 1.71 4.56; N -0.81 4.91 4.65; Sc 2.86 4.91 5.08; Ga 2.91 1.63 5.17; Ga 0.05 3.23 5.18; N 0.11 3.16 7.13; N 2.97 1.70 7.13; N 2.82 4.91 7.23; Sc -0.87 4.91 7.70; Ga -0.91 1.63 7.74; Ga 1.95 3.23 7.74; N -0.98 1.70 9.70; N 1.88 3.17 9.70; N -0.84 4.91 9.84; Sc 2.85 4.91 10.29; Ga 0.05 3.22 10.32; Ga 2.91 1.64 10.32; N 0.12 3.16 12.27; N 2.98 1.71 12.28; N 2.82 4.92 12.44; Sc -0.85 4.91 12.84; Ga -0.92 1.65 12.91; Ga 1.94 3.22 12.91; N -1.00 1.73 14.86; N 1.86 3.14 14.86; N -0.81 4.92 14.97; Sc 2.85 4.92 15.35; Ga 0.04 3.23 15.50; Ga 2.90 1.64 15.50; N 2.80 4.92 17.47; N 0.09 3.17 17.47; N 2.96 1.70 17.47; Sc -0.92 4.92 18.02; Ga -0.91 1.61 18.13; Ga 1.95 3.26 18.13; Ag 2.12 4.91 20.45; Ag 0.67 2.42 20.50; Ag 3.53 2.43 20.50; Ag -0.73 4.90 20.79; Ag -0.74 1.56 22.91; Ag -2.18 4.03 23.00; Ag 0.73 4.03 23.00; Ag 2.12 1.58 23.02; Ag -0.71 3.17 25.32; Ag 3.58 0.71 25.33; Ag 0.71 0.70 25.34; Ag 2.13 3.18 25.37"}}, "run_times": ["r²SCAN+rVV10 relaxation of the film's bulk crystal in VASP (12 atoms): 2,626 s on 32 vCPUs (AMD EPYC).", "r²SCAN+rVV10, PBEsol, LDA, RPBE, TASK band edges of the film's bulk crystal in VASP (12 atoms): 239 s on 32 vCPUs (AMD EPYC).", "HSE06 band edges of the film's bulk crystal in VASP (12 atoms): 3,749 s on 32 vCPUs (AMD EPYC).", "r²SCAN+rVV10 Berry phases and PBEsol optical permittivity of the film's bulk crystal in VASP (12 atoms): 886 s on 32 vCPUs (AMD EPYC).", "r²SCAN+rVV10 relaxation of an electrode's bulk crystal in VASP (4 atoms): 285 s on 16 vCPUs (AMD EPYC).", "search for an interface's structure with the learned potential PET-MAD, 2 runs (44 atoms): 168 to 228 s each on 32 vCPUs (Intel Xeon).", "first relaxation of a capacitor with the learned potential PET-MAD, 8 runs (56 to 68 atoms): 13 to 21 s each on 8 vCPUs (AMD EPYC, Intel Xeon).", "r²SCAN+rVV10 relaxation of a capacitor in VASP, with steps from PET-MAD, 8 runs (56 to 68 atoms): 801 to 1,666 s each on 32 vCPUs (AMD EPYC, Intel Xeon).", "r²SCAN+rVV10 single point of a capacitor in VASP, with Bader charges by critic2 (68 atoms): 688 s on 32 vCPUs (AMD EPYC).", "PBEsol, LDA, RPBE single points of a capacitor in VASP (68 atoms): 522 s on 32 vCPUs (AMD EPYC).", "PBEsol single point of a capacitor in VASP (68 atoms): 413 s on 32 vCPUs (Intel Xeon).", "r²SCAN+rVV10 single point of a capacitor with spin in VASP (68 atoms): 1,390 s on 32 vCPUs (AMD EPYC).", "r²SCAN+rVV10 band edges and Berry phase of a crystal that repeats the film's middle in VASP (12 atoms): 89 s on 32 vCPUs (AMD EPYC)."]}